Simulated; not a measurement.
{"material": "amorphous SiO₂/largely crystalline HfO₂ with an oxide layer of 75% Eu and 25% U", "family": "dipole layers between amorphous silica and largely crystalline hafnia", "design": {"dopant": "Eu", "codopant": "U", "share": 25}, "added_cations_1e14_per_cm2": {"Eu": 5.44, "U": 1.81}, "method": "Learned potentials made this structure. NEP89 quenched the two films, and PET-MAD relaxed them, and then, with every mass set to 25 u, melted the middle of the stack at 5000 K, held it at 3200 K for 4.5 ps, cooled it to 1400 K in 9 ps and then to 100 K, and relaxed it. r²SCAN in VASP at 420 eV (PAW, Γ point, dipole correction) then relaxed it for up to 12 steps, towards 0.12 eV/Å. Atoms tagged 0 stayed where the potentials put them, and those tagged 2 moved as one body. A threshold shift is the vacuum step of a blank, which is the same stack with a layer of HfO₂, less this stack's. The learned potential is poor for open 4f shells, so it melted Y in place of Eu, and only the DFT relaxation tells the two apart. There Eu is trivalent, with its 4f electrons held in the core, so their levels are left out of the gap. Our DFT code has no PAW file of Eu, Gd or Yb with 4f in the core, so VASP calculated these cells. The undoped ones are our DFT code's.", "check_against_measurements": "This method missed its check: for six elements, differences between mean shifts were 0.32 V off, where 0.25 was allowed and predicting no change gives 0.44. That supports a large change's direction, and not its size. The other quantities are unchecked. No measured shift was compared for Eu. No measured shift was compared for U.", "limits": "There is no silicon channel, gate metal or fixed charge, and the layer was put at the interface by hand. The potentials have no explicit long-range electrostatics. PET-MAD's energies favour large dipoles more than r²SCAN's do, so it probably exaggerates differences between layers. The slab's free faces can set its gap. The melt's height is fixed by an assumed volume for each oxide, which the added thickness mostly repeats.", "note": "This is one small glass. Its step scatters from glass to glass by 0.6 to 1.2 V, depending on the layer, so only the mean of many is a prediction. A state's shares are of its weight inside VASP's PAW spheres, and another division would give other shares.", "zero_of_the_shifts": "The blank only adds HfO₂ to HfO₂, which should shift nothing, yet its vacuum step lies 0.26 ± 0.05 V from that of the stack with no layer, for an unknown cause. So the zero of these shifts is unsure by about that much, and those from the blank were mostly more negative than the measured ones.", "threshold_shift_of_all_cells_V": {"mean": -0.337, "standard_error": 0.071, "cells": 123, "mean_from_the_stack_with_no_layer": -0.099}, "r2SCAN": {"vacuum_step_hafnia_less_silica_eV": -1.678, "slab_gap_eV": 1.167, "highest_filled_state_shares": {"Si": 0.0, "O": 0.82, "Hf": 0.08, "Eu": 0.09, "U": 0.01}, "lowest_empty_state_shares": {"Si": 0.0, "O": 0.02, "Hf": 0.0, "Eu": 0.0, "U": 0.97}, "threshold_shift_V": 0.285, "largest_force_left_eV_per_angstrom": 1.444, "dopants": {"Eu": {"effective_coordination_number": 5.5, "oxygen_bond_angstrom": 2.308, "share_of_its_oxygens_on_Si": 0.41, "share_of_its_oxygens_on_Hf": 0.52}, "U": {"effective_coordination_number": 4.47, "oxygen_bond_angstrom": 2.014, "share_of_its_oxygens_on_Si": 0.11, "share_of_its_oxygens_on_Hf": 0.56}}, "Si_O_Si_bridges": 41, "oxygens_on_one_Si": 14, "O_O_bonds": 0}, "structure_from_the_learned_potentials": {"cell_angstrom": [10.5, 10.5, 30.0], "elements": "Si O O O O O O O O O Si Si O Si O O O O O Si O O Si Si Si O O Si O O O O O Si Si Si Si O O O Si O Si O O Si O Si O O O O O O O Si Si O O Si O Si Si O O Si O O O O O Si Hf Hf O Hf Hf O O O Hf O Hf O O O O O O O O O O O Hf Hf O O O O O O O O O O O Hf O O O Hf O Hf Hf O Hf O O Hf O Hf Hf O O Hf O O Hf O O Hf Hf O Hf O O O Hf O Hf O O Hf O O O O O Eu O U Eu O O Eu Eu O O O Eu O O Eu U O O", "tags": "01001000000011111010000110011010001111010101011010101011001001100001111011121212221222222221112211222112122112121211121212221112211121211112122111111111111111111111111", "positions_angstrom": [[1.001, 0.464, 6.459], [0.714, 9.27, 10.321], [0.733, 9.462, 5.833], [10.414, 1.648, 6.118], [2.756, 8.764, 11.961], [9.079, 9.995, 8.797], [3.467, 5.588, 7.672], [7.79, 6.24, 5.471], [2.524, 7.428, 5.846], [0.857, 7.606, 7.784], [3.625, 1.691, 6.923], [9.263, 5.832, 6.054], [9.816, 2.15, 12.975], [4.194, 9.543, 12.054], [6.383, 1.629, 12.476], [6.515, 9.907, 17.239], [7.275, 6.642, 11.762], [1.061, 4.887, 8.021], [0.928, 0.124, 12.601], [0.24, 6.236, 8.414], [2.949, 3.075, 7.41], [9.174, 3.035, 8.151], [0.988, 7.881, 6.182], [7.593, 5.105, 11.394], [2.594, 3.655, 11.463], [4.939, 6.402, 5.523], [7.831, 2.153, 6.093], [0.32, 1.517, 11.922], [0.148, 6.31, 10.014], [4.55, 7.909, 7.604], [5.088, 2.102, 10.146], [6.599, 3.22, 8.151], [0.977, 0.293, 8.065], [2.572, 4.368, 8.284], [4.982, 9.408, 17.166], [0.036, 10.436, 9.369], [0.504, 7.779, 14.444], [7.412, 9.02, 10.65], [10.41, 6.859, 5.462], [5.367, 8.429, 12.264], [3.802, 6.824, 6.638], [7.713, 2.343, 10.344], [9.294, 2.764, 6.527], [8.018, 4.849, 9.841], [5.089, 1.95, 6.255], [6.397, 7.86, 11.173], [2.797, 4.14, 9.898], [7.906, 3.385, 9.128], [1.636, 2.359, 11.49], [3.947, 0.714, 8.156], [6.36, 4.077, 11.671], [9.305, 6.053, 7.678], [10.248, 1.123, 10.433], [6.349, 5.993, 7.633], [1.85, 4.75, 12.414], [6.297, 2.501, 11.144], [7.565, 9.588, 9.127], [6.233, 4.165, 5.696], [0.391, 8.078, 12.771], [6.339, 5.727, 6.027], [6.504, 0.295, 8.901], [4.98, 0.652, 9.404], [1.219, 9.22, 11.86], [2.498, 0.951, 6.012], [7.126, 8.416, 8.108], [6.422, 2.822, 6.564], [9.533, 4.225, 5.802], [8.777, 4.74, 12.434], [5.6, 7.22, 9.911], [3.936, 3.295, 12.284], [4.45, 10.133, 10.541], [5.906, 7.376, 8.338], [1.864, 2.804, 20.427], [8.875, 2.861, 20.338], [7.141, 6.907, 20.656], [8.838, 7.046, 24.11], [5.268, 7.923, 20.411], [1.834, 8.3, 22.525], [0.038, 1.675, 20.551], [1.837, 0.325, 22.72], [3.587, 9.712, 23.009], [5.336, 8.3, 22.527], [7.021, 5.438, 19.196], [0.09, 5.896, 24.533], [3.586, 3.089, 24.48], [8.837, 5.573, 22.724], [0.087, 8.336, 24.482], [5.335, 3.049, 22.524], [7.083, 3.088, 24.48], [7.086, 8.338, 24.485], [3.588, 0.649, 24.534], [3.208, 5.34, 16.584], [3.604, 4.108, 20.854], [8.951, 9.438, 18.895], [3.587, 4.461, 23.009], [0.087, 9.71, 23.012], [3.558, 6.899, 20.64], [0.089, 6.938, 20.589], [0.087, 3.087, 24.478], [7.086, 0.648, 24.538], [1.837, 3.05, 22.524], [7.006, 9.443, 20.67], [0.004, 4.239, 20.861], [3.588, 5.898, 24.536], [5.442, 6.579, 18.875], [8.836, 8.3, 22.527], [5.339, 0.324, 22.72], [0.154, 0.183, 19.121], [8.86, 1.482, 18.603], [5.336, 5.575, 22.72], [3.528, 9.454, 20.905], [7.086, 9.711, 23.014], [1.691, 4.124, 18.936], [1.838, 7.045, 24.107], [5.381, 2.686, 20.427], [0.187, 5.891, 16.95], [7.216, 0.195, 19.028], [8.836, 0.324, 22.724], [8.256, 1.598, 15.689], [5.337, 1.796, 24.107], [1.846, 6.75, 18.723], [8.837, 1.796, 24.109], [5.336, 7.046, 24.11], [7.085, 5.899, 24.534], [1.881, 1.414, 18.87], [3.502, 0.235, 19.27], [0.861, 3.176, 16.384], [0.087, 0.648, 24.534], [1.838, 1.797, 24.107], [8.991, 4.152, 18.577], [0.112, 9.468, 20.861], [1.882, 8.044, 20.394], [7.085, 4.461, 23.009], [7.242, 1.687, 20.561], [0.088, 4.461, 23.008], [1.327, 8.906, 15.256], [7.231, 4.224, 20.846], [4.13, 0.085, 13.269], [8.843, 8.079, 20.391], [1.84, 5.575, 22.717], [0.212, 5.478, 19.186], [3.583, 8.339, 24.479], [8.836, 3.05, 22.525], [4.608, 2.055, 13.668], [1.409, 6.43, 14.566], [4.72, 9.034, 18.773], [3.813, 0.115, 17.062], [8.955, 4.156, 15.459], [5.908, 3.025, 14.663], [2.127, 0.455, 15.761], [2.924, 2.236, 14.803], [8.848, 6.024, 16.54], [2.256, 4.359, 15.02], [4.393, 8.249, 16.246], [5.551, 3.969, 18.907], [0.119, 5.894, 12.034], [3.66, 5.262, 18.93], [7.062, 5.745, 16.866], [5.358, 1.115, 19.066], [8.814, 6.659, 18.716], [2.49, 7.335, 16.621], [3.573, 1.655, 20.728], [0.25, 0.59, 16.921], [7.877, 2.977, 13.784], [9.665, 2.377, 16.592], [9.506, 7.41, 14.931], [1.792, 9.383, 18.832]]}, "structure_after_r2SCAN": {"cell_angstrom": [10.5, 10.5, 30.0], "elements": "Si O O O O O O O O O Si Si O Si O O O O O Si O O Si Si Si O O Si O O O O O Si Si Si Si O O O Si O Si O O Si O Si O O O O O O O Si Si O O Si O Si Si O O Si O O O O O Si Hf Hf O Hf Hf O O O Hf O Hf O O O O O O O O O O O Hf Hf O O O O O O O O O O O Hf O O O Hf O Hf Hf O Hf O O Hf O Hf Hf O O Hf O O Hf O O Hf Hf O Hf O O O Hf O Hf O O Hf O O O O O Eu O U Eu O O Eu Eu O O O Eu O O Eu U O O", "tags": "01001000000011111010000110011010001111010101011010101011001001100001111011121212221222222221112211222112122112121211121212221112211121211112122111111111111111111111111", "positions_angstrom": [[1.001, 0.464, 6.459], [0.73, 9.262, 10.272], [0.733, 9.462, 5.833], [10.414, 1.648, 6.118], [2.752, 8.75, 11.946], [9.079, 9.995, 8.797], [3.467, 5.588, 7.672], [7.79, 6.24, 5.471], [2.524, 7.428, 5.846], [0.857, 7.606, 7.784], [3.625, 1.691, 6.923], [9.263, 5.832, 6.054], [10.331, 2.458, 12.762], [4.202, 9.512, 12.051], [6.275, 1.525, 12.262], [6.706, 9.548, 16.754], [7.306, 6.671, 11.776], [1.061, 4.887, 8.021], [0.964, 0.103, 12.55], [0.24, 6.236, 8.414], [2.949, 3.075, 7.41], [9.174, 3.035, 8.151], [0.988, 7.881, 6.182], [7.617, 5.143, 11.389], [2.884, 3.469, 11.359], [4.939, 6.402, 5.523], [7.831, 2.153, 6.093], [0.624, 1.523, 11.764], [0.183, 6.321, 10.006], [4.55, 7.909, 7.604], [5.013, 2.18, 9.954], [6.599, 3.22, 8.151], [0.977, 0.293, 8.065], [2.572, 4.368, 8.284], [5.245, 8.879, 16.708], [0.044, 10.422, 9.34], [0.489, 7.696, 14.284], [7.408, 9.037, 10.653], [10.41, 6.859, 5.462], [5.35, 8.374, 12.254], [3.802, 6.824, 6.638], [7.597, 2.427, 10.401], [9.294, 2.764, 6.527], [8.033, 4.863, 9.837], [5.089, 1.95, 6.255], [6.411, 7.862, 11.168], [2.924, 4.161, 9.876], [7.906, 3.385, 9.128], [2.034, 2.1, 11.229], [3.947, 0.714, 8.156], [6.362, 4.148, 11.708], [9.305, 6.053, 7.678], [10.341, 1.169, 10.367], [6.349, 5.993, 7.633], [2.081, 4.45, 12.374], [6.058, 2.624, 11.101], [7.565, 9.588, 9.127], [6.233, 4.165, 5.696], [0.327, 8.037, 12.652], [6.339, 5.727, 6.027], [6.504, 0.295, 8.901], [4.978, 0.654, 9.387], [1.206, 9.183, 11.81], [2.498, 0.951, 6.012], [7.126, 8.416, 8.108], [6.422, 2.822, 6.564], [9.533, 4.225, 5.802], [8.805, 4.758, 12.426], [5.615, 7.207, 9.912], [4.231, 3.08, 12.18], [4.468, 10.178, 10.576], [5.906, 7.376, 8.338], [1.916, 2.118, 19.938], [8.874, 2.174, 19.957], [7.241, 6.208, 20.206], [8.897, 6.334, 23.645], [5.361, 7.236, 19.975], [1.893, 7.588, 22.061], [0.094, 0.988, 19.954], [1.896, -0.387, 22.256], [3.646, 9.0, 22.545], [5.396, 7.588, 22.063], [7.073, 4.764, 18.744], [0.149, 5.184, 24.069], [3.646, 2.377, 24.016], [8.896, 4.861, 22.259], [0.146, 7.624, 24.018], [5.394, 2.337, 22.06], [7.142, 2.376, 24.015], [7.145, 7.626, 24.02], [3.647, -0.063, 24.069], [3.189, 5.028, 16.131], [3.65, 3.398, 20.372], [8.965, 8.804, 18.554], [3.646, 3.749, 22.544], [0.146, 8.999, 22.547], [3.624, 6.229, 20.121], [0.115, 6.222, 20.165], [0.147, 2.376, 24.014], [7.145, -0.063, 24.074], [1.896, 2.339, 22.06], [7.057, 8.723, 20.327], [0.077, 3.517, 20.404], [3.647, 5.186, 24.072], [5.543, 5.949, 18.432], [8.895, 7.588, 22.063], [5.398, -0.388, 22.255], [0.21, -0.566, 18.677], [8.646, 0.866, 18.216], [5.395, 4.863, 22.256], [3.608, 8.734, 20.427], [7.146, 8.999, 22.549], [1.721, 3.412, 18.444], [1.898, 6.333, 23.643], [5.391, 2.044, 19.993], [0.203, 5.142, 16.455], [7.166, -0.492, 18.73], [8.895, -0.388, 22.26], [8.556, 0.952, 14.846], [5.397, 1.084, 23.643], [1.81, 6.1, 18.29], [8.896, 1.084, 23.644], [5.396, 6.334, 23.645], [7.144, 5.187, 24.069], [2.007, 0.705, 18.266], [3.604, -0.46, 18.843], [0.737, 2.337, 16.001], [0.147, -0.064, 24.07], [1.897, 1.086, 23.643], [9.061, 3.433, 18.178], [0.208, 8.746, 20.406], [1.923, 7.326, 19.964], [7.145, 3.75, 22.544], [7.235, 0.995, 20.23], [0.147, 3.749, 22.544], [1.415, 8.742, 15.067], [7.285, 3.537, 20.399], [4.187, -0.012, 13.324], [8.914, 7.369, 19.975], [1.899, 4.864, 22.253], [0.265, 4.778, 18.732], [3.642, 7.627, 24.015], [8.895, 2.338, 22.061], [4.767, 1.894, 13.742], [1.302, 6.27, 14.238], [5.079, 8.496, 18.366], [3.91, -0.598, 16.681], [8.949, 3.626, 15.254], [6.256, 2.618, 14.671], [2.096, 0.404, 15.788], [3.07, 2.127, 14.749], [8.875, 5.567, 16.076], [1.842, 3.98, 14.842], [4.789, 7.619, 15.861], [5.647, 3.31, 18.464], [0.311, 5.668, 11.996], [3.707, 4.622, 18.366], [7.125, 5.155, 16.485], [5.388, 0.53, 18.652], [8.911, 5.991, 18.226], [2.685, 7.126, 16.26], [3.574, 0.957, 20.272], [-0.054, -0.005, 16.675], [8.064, 2.625, 13.309], [9.383, 1.769, 16.381], [9.54, 7.288, 14.931], [1.886, 8.686, 18.378]]}, "run_times": ["melt and quench of 2 cells with the learned potential PET-MAD, 64 runs (167 atoms): 3,577 to 6,317 s each on 4 vCPUs (AMD EPYC, Intel Xeon).", "r²SCAN relaxation in VASP, 128 runs (167 atoms): 1,064 to 16,756 s each on 16 vCPUs (AMD EPYC, Intel Xeon).", "HSE06 single point in VASP, 4 runs (167 atoms): 1,799 to 2,546 s each on 16 vCPUs (AMD EPYC)."]}